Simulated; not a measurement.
{"formula": "Ca3PtZn2", "space_group": "Pnma", "property": "plasma frequency and Fermi velocity", "method": {"name": "r²SCAN", "program": "The DFT code and BoltzTraP2 26.3.1", "known_error": "In our tests on 28 metals, its plasma frequencies missed the measured ones by 13% in the median and were mostly too high, most of all in the magnets Fe and FeSn, at 1.7 and 2.6 times the measured."}, "notes": ["BoltzTraP2 interpolated the bands from 1078 irreducible k-points. The sums over the Fermi surface are at 300 K, without spin–orbit coupling. The plasma frequency is Drude's, unscreened. All electrons are taken to have one mean free path λ, which isn't calculated. Correlations that make electrons heavier are left out."], "structure": {"cell": {"a": 12.025, "b": 4.287, "c": 12.039}, "sites": [["Ca", "4c", 0.0535, 0.25, 0.1255], ["Ca", "4c", 0.2215, 0.25, 0.7945], ["Ca", "4c", 0.3856, 0.25, 0.0515], ["Pt", "4c", 0.1237, 0.25, 0.3695], ["Zn", "4c", 0.2988, 0.25, 0.4923], ["Zn", "4c", 0.4785, 0.25, 0.8107]], "relaxed_in": "r²SCAN", "starting_structure": "a calculated one from the Alexandria database"}, "values": {"plasma_frequency_eV": 2.8, "rms_fermi_velocity_1e5_m_per_s": 3.57, "resistivity_times_mean_free_path_1e-16_ohm_m2": 24.1, "lowest_plasma_frequency_eV": 2.19, "highest_plasma_frequency_eV": 3.58, "resistivity_times_mean_free_path_along_best_axis_1e-16_ohm_m2": 16.2, "resistivity_times_mean_free_path_along_worst_axis_1e-16_ohm_m2": 35.6}, "ground_state": {"method": "r²SCAN", "program": "dft", "energy_above_hull_meV_per_atom": 30, "magnetic_order": "none"}, "notes_on_the_results": {"notes": ["The plasma frequency is 3.58 eV along b, 2.42 along a and 2.19 along c, with a root mean square of 2.80. On their own k-mesh, these sums have 0.61 states per eV and atom at the Fermi level.", "The resistivity times λ is 16.2 × 10⁻¹⁶ Ω m² along b, 29.1 along a and 35.6 along c, with a harmonic mean of 24.1."]}, "run_times": {"this_property": ["r²SCAN single point with band energies, 10 runs (24 atoms, 84 k-points): from 44 s (bands at 175 k-points) to 2.5 min (bands at 320 k-points) on 16 vCPUs, summing to 14 min.", "BoltzTraP2, band interpolation and Boltzmann transport, 5 runs (24 atoms, 13 bands): from 4 s (74 irreducible k-points) to 10 s (1,078 irreducible k-points) on 4 vCPUs (AMD EPYC), summing to 30 s.", "Together these used 3.8 vCPU-hours."]}}